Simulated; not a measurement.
{"formula": "AgCuCdSiS4", "space_group": "I-4", "property": "doping limits", "method": {"name": "r²SCAN supercells of the charged native defects, at one k-point, corrected for their size, and set against HSE06's band edges", "program": "VASP 6.6.1, with our DFT code for the band edges and the permittivity, and pydefect 0.10.1 for the correction", "known_error": "Where two crystals' limits differed by 0.75 eV or more, the one with the lower value had reached the higher measured carrier density in 26 of 26 p-type pairs, mostly against three oxides, and 36 of 47 n-type ones, and in wide gaps the limits can be too hopeful by 0.7 eV or more."}, "notes": ["A limit is the Fermi level at which the first of these native defects costs nothing, and says nothing of whether a dopant dissolves or is shallow.", "The remaining notes are on the crystal's structure and ground state.", "r²SCAN puts Cu's and Ag's filled d levels too high, so such a compound's gap is typically 0.6 to 1.1 eV too narrow, and can close."], "structure": {"cell": {"a": 5.555, "c": 10.663}, "sites": [["Ag", "2a", 0, 0, 0], ["Cu", "2b", 0, 0, 0.5], ["Cd", "2c", 0, 0.5, 0.25], ["Si", "2d", 0, 0.5, 0.75], ["S", "8g", 0.1992, 0.2644, 0.6291]], "relaxed_in": "r²SCAN", "starting_structure": "a calculated one from the Open Quantum Materials Database"}, "values": {"host_band_gap_eV": 2.12, "p_type_limit_above_valence_band_eV": 0.49, "n_type_limit_below_conduction_band_eV": 0.93, "growth_for_these_limits": "the best for each doping", "are_only_lower_bounds": true}, "ground_state": {"method": "r²SCAN", "program": "our DFT code", "energy_above_hull_meV_per_atom": 11, "magnetic_order": "none"}, "notes_on_the_results": {"notes": ["The limits are from vacancies of Ag, Cu, Cd, Si and S; the vacancy of a whole SiS₄ ion; interstitial Ag, Cu, Cd, Si and S; the antisites S on Ag, S on Cu, S on Cd, S on Si, Ag on S, Cu on S, Cd on S, Cd on Ag, Cd on Cu, Si on Ag, Si on Cu, Si on Cd, Ag on Cd, Cu on Cd, Cu on Si, Cd on Si and Si on S. Net charges are in brackets, with any spin. With its electrons paired, each is taken at its usual charges, or, if it has none, at growing charges of both signs, up to one that is too great for it, and beyond 4 only as far as its ions' full charges lead. Unpaired electrons are tried where one of those states has a level for them. A listed state needn't be the defect's stable one anywhere in the gap, and at a high charge may include carriers that the host traps beside it. No molecular ion was calculated as an interstitial. The supercell has 48 atoms, and its images lie 10.3 Å apart. There, at one mean-value k-point, away from Γ, VASP relaxed 85 defect structures with PBEsol, and then, with r²SCAN, each defect's best at each charge that it held. A relaxation stops, often at its first step in the second functional, once it is predicted to gain under 4 meV more in the first or 8 meV in the second, and that gain is counted. One that runs out of steps may have up to 50 meV left. The size correction (after Kumagai and Oba) uses a static permittivity of 8.5 to 9.9 by axis.", "Aligned by the mean electrostatic potential, HSE06's valence-band top lies 0.68 eV below r²SCAN's, and its conduction-band bottom 0.17 eV above r²SCAN's, whose gap is 1.27 eV with the supercell's settings. The chemical potentials are bounded by the crystal's competing phases, calculated in our DFT code with r²SCAN at 0 K. Any lower form of its own formula is ignored. These energies put the crystal 11 meV per atom above its competing phases of other formulas, which is within the functional's error, so it is taken as level with them, which narrows the chemical potentials' range or fixes them.", "p-type limit: 0.49 eV, counted from the valence-band top into the gap. With the Fermi level there, Cd on Ag (+) costs nothing. This is with chemical potentials, counted from the elements at 0 K, of −0.10 eV for Ag, −0.37 eV for Cu, −1.21 eV for Cd, −1.39 eV for Si and −0.45 eV for S, in equilibrium with solid Ag₂CdSiS₄ (structure by analogy), solid Cu₂CdSiS₄ from the Materials Project, solid Cd₂SiS₄ from Alexandria, solid Cd₄SiS₆ from the Materials Project and solid Cu₃SiS₄ from Alexandria. The limit depends on how stable solid Ag₂CdSiS₄ and solid Cu₃SiS₄ really are, for which only a predicted structure was used.", "In that growth, with the Fermi level at the valence-band top, the formation energies, in the order in which the donors would pin it, are −0.49 eV for Cd on Ag (+), −0.34 eV for Cd on Cu (+), 0.63 eV for Si on Cu (3+), 1.05 eV for Si on Ag (3+), 0.77 eV for Si on Cd (2+), 0.41 eV for interstitial Cu (+), 0.89 eV for interstitial Cd (2+), 2.21 eV for interstitial Si (4+), 1.24 eV for the S vacancy (2+), 3.07 eV for the SiS₄ vacancy (4+), 1.70 eV for Si on Cu (2+, spin 1/2), 0.85 eV for interstitial Ag (+), 1.89 eV for Si on Ag (2+, spin 1/2), 2.01 eV for Cd on S (2+), 3.03 eV for Ag on S (3+), 3.04 eV for interstitial Si (3+, spin 1/2), 3.44 eV for Cu on S (3+), 2.80 eV for S on Si (2+), 1.43 eV for Ag on S (+), 1.67 eV for Si on Cd (+, spin 1/2), 1.71 eV for Cu on S (+), 1.89 eV for S on Cu (+), 1.97 eV for the S vacancy (+, spin 1/2), 2.06 eV for S on Ag (+), 2.85 eV for Cd on S (+, spin 1/2) and 3.02 eV for S on Si (+, spin 1/2). Where a defect costs more at a greater charge, by these energies it never takes that charge with the Fermi level in the gap. Cd on Ag (+) has 4 S at 2.53 Å, where Ag had 4 S at 2.53 Å.", "n-type limit: 0.93 eV, counted from the conduction-band bottom into the gap. With the Fermi level there, Ag on Cd (−) costs nothing. This is with chemical potentials, counted from the elements at 0 K, of 0.00 eV for Ag, −0.26 eV for Cu, −1.00 eV for Cd, −0.98 eV for Si and −0.66 eV for S, in equilibrium with elemental Ag, solid Ag₂CdSiS₄ (structure by analogy), solid Cu₂CdSiS₄ from the Materials Project, solid Cd₂SiS₄ from Alexandria and solid Cd₄SiS₆ from the Materials Project. The limit depends on how stable solid Ag₂CdSiS₄ and solid Cd₂SiS₄ really are, for which only a predicted structure was used.", "In that growth, with the Fermi level at the conduction-band bottom, the formation energies, in the order in which the acceptors would pin it, are −0.93 eV for Ag on Cd (−), −0.85 eV for the Cu vacancy (−), −0.78 eV for the Ag vacancy (−), −0.66 eV for Cu on Cd (−), −1.02 eV for the Cd vacancy (2−), 0.17 eV for Cd on Si (2−), 0.37 eV for Cu on Si (2−, spin 1/2), 0.62 eV for Cu on Si (3−), 2.16 eV for the Si vacancy (4−), 0.59 eV for the Cd vacancy (−, spin 1/2), 1.93 eV for the Si vacancy (3−, spin 1/2), 0.89 eV for Cd on Si (−, spin 1/2), 1.88 eV for the S vacancy (2−), 3.62 eV for Cu on S (3−), 3.73 eV for Ag on S (3−), 2.71 eV for interstitial S (2−), 3.03 eV for Si on S (2−), 3.08 eV for Ag on S (2−, spin 1/2), 3.10 eV for Cu on S (2−, spin 1/2), 1.64 eV for the S vacancy (−, spin 1/2), 5.44 eV for Cd on S (3−, spin 1/2), 3.80 eV for Cd on S (2−), 2.63 eV for Ag on S (−), 2.75 eV for Cu on S (−), 2.89 eV for Si on S (−, spin 1/2), 2.96 eV for interstitial S (−, spin 1/2) and 3.83 eV for Cd on S (−, spin 1/2). Where a defect costs more at a greater charge, by these energies it never takes that charge with the Fermi level in the gap. For Cd on S (4−) and Cd on S (5−) there is only a rough estimate from PBEsol, by which each would pin the Fermi level later. Ag on Cd (−) has 4 S at 2.56 Å, where Cd had 4 S at 2.57 Å.", "S on Ag (3+), S on Ag (2+), S on Cu (3+), S on Cu (2+), S on Cd (4+), S on Cd (2+), S on Cd (3+), S on Cd (+), Ag on S (2+), Cu on S (2+), Cd on S (4+) and Cd on S (3+) are left out, since each doesn't hold that charge here, and takes electrons from the valence band or from distant atoms. Whether a defect holds a charge was tested only in PBEsol or r²SCAN, so a state that is left out might be held with the Fermi level between r²SCAN's band edge and HSE06's. The p-type limit lies beyond r²SCAN's own band edge, so such a state could pin the Fermi level sooner. Ag on Cu and Cu on Ag weren't calculated, being neutral at the ions' usual charges. But such an added ion may take another charge, so a limit may be too hopeful. A hole or an electron in a wide orbital that is made of a band's own states is taken to move with that band's edge from r²SCAN to HSE06. The formation energies above include that change, which is 1.36 eV for Ag on S (3+), 1.36 eV for Cu on S (3+) and 0.68 eV for the Cd vacancy (−, spin 1/2)."]}, "run_times": {"this_property": ["Our DFT code, r²SCAN single point (8 atoms, 4×4×4 k-mesh): 8 s on 4 vCPUs (AMD EPYC).", "Our DFT code, HSE06 single point with band energies (8 atoms, 5×5×5 k-mesh, bands at 1 k-point): 57 s on 16 vCPUs (AMD EPYC).", "Our DFT code, r²SCAN single point with band energies (8 atoms, 128 k-points, bands at 4 k-points): 10 s on 4 vCPUs (AMD EPYC).", "Our DFT code, r²SCAN DFPT Γ-point phonons, permittivity and Born charges with their ground state (8 atoms, 128 k-points, further k-points of its own for the field's response): 43 s on 16 vCPUs (AMD EPYC).", "pydefect, finite-size charge corrections, 139 runs: 2 to 3 s each on 4 vCPUs, summing to 6.0 min.", "Its runs, timed or not, include those on the perfect crystal, and any on an element, but not those behind its hull of competing phases."]}}